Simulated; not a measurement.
{"formula": "CaMnFeAs2", "space_group": "I-4m2", "property": "band gap", "method": {"name": "HSE06, without phonons or spin–orbit coupling", "program": "dft", "known_error": "In our tests on 44 magnetic insulators of 3d metals, HSE06 missed the measured gap, mostly an edge of absorption, by 0.7 eV on average, and was usually too wide."}, "notes": ["Whether the gap is direct is judged in the zone of the magnetic cell, which is 4 times as large as the crystal's primitive cell and folds its bands.", "HSE06 can open a false gap in a magnetic chalcogenide, pnictide or intermetallic compound of V, Cr, Fe, Co or Ni that is really a metal, or make a real gap far too wide: in one of our tests three times the measured one.", "The remaining notes are on the crystal's structure and ground state.", "r²SCAN puts the magnetic metals Cr, Fe and Co too low in energy beside many of their compounds, so one that has been made can seem unstable, most of all where that element is among its competing phases.", "r²SCAN can give a metal moments that are too large, or that the real one lacks, and can choose the wrong order."], "caution": "The crystal's structure or ground state is in some doubt; see the notes after the results.", "values": {"band_gap_eV": 0.33, "gap_type": "indirect", "least_direct_gap_eV": 0.56}, "structure": {"cell": {"a": 3.917, "c": 12.66}, "sites": [["Ca", "2a", 0, 0, 0], ["Mn", "2c", 0, 0.5, 0.25], ["Fe", "2d", 0, 0.5, 0.75], ["As", "4e", 0, 0, 0.3693]], "relaxed_in": "r²SCAN", "starting_structure": "a calculated one from the Alexandria database"}, "ground_state": {"method": "r²SCAN", "program": "dft", "energy_above_hull_meV_per_atom": 77, "band_gap_eV": 0.0, "magnetic_order": "antiferromagnetic"}, "notes_on_the_results": {"notes": ["The remaining notes are on the crystal's structure and ground state.", "In its magnetic order, a distortion strains the crystal by up to 1.8% and shifts atoms by up to 0.08 Å, which is averaged out in the structure that is given.", "The ground state's bands, in r²SCAN, touch or overlap only slightly, and that functional can close a real gap."]}, "run_times": {"this_property": ["HSE06 single point with band energies, 2 runs (20 atoms, 75 k-points, spin-polarised): 2.2 min (bands at 10 k-points) and 2.4 min (bands at 5 k-points) on 32 vCPUs (AMD EPYC).", "HSE06 single point (20 atoms, 75 k-points, spin-polarised): 89 s on 32 vCPUs (AMD EPYC).", "Together these used 3.2 vCPU-hours."]}}